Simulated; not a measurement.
{"formula": "Pb2ZrTiO6", "space_group": "R3m", "property": "point defect", "of": {"defect": "As on Ti's site"}, "method": {"name": "DD-RSH-CAM supercell at one k-point, with the atoms relaxed from where r²SCAN left them after a search in PBEsol, and corrected for its size, with r²SCAN's changes of energy in a larger supercell of 130 atoms", "program": "VASP 6.6.1, with our DFT code for the band gap and the permittivities, and pydefect 0.10.1 for the correction", "known_error": "Seventeen donors' levels were 0.19 eV from measured ones on average, but the six deeper than 0.1 eV were 0.4 off and the worst 1.7; those tests had no larger supercell and no relaxation in the hybrid. This method failed a later check on impurities of many sorts, though it would have passed without the cases in Ge. It missed 6 of 24 measured levels, and we allowed at most a fifth. With each missed one put at a band edge, it was off by 19% of the gap on average, and a guess of mid-gap by 28%. That leaves out 82 more, which it hadn't settled or hadn't been run for. Of the 17 in hosts other than Ge it missed 3, and was off by 14%, against that guess's 25%."}, "notes": ["Charges from +1 to −1 were calculated, in a supercell of 60 atoms whose images lie 10.0 Å apart. There, at one mean-value k-point, away from Γ, VASP relaxed 13 defect structures with PBEsol, and then, with r²SCAN, the best at each charge that the defect held. A relaxation stops, often at its first step in the second functional, once it is predicted to gain under 4 meV more in the first or 8 meV in the second, and that gain is counted. One that runs out of steps may have up to 50 meV left. The size correction (after Kumagai and Oba) uses a static permittivity of 30 to 171 by axis.", "Only the nearest neighbours are listed, so longer bonds may be left out.", "The remaining notes are on the crystal's structure and ground state.", "In a wide-gap oxide of Ti, V, Nb, Ta, Mo or W, the gap in r²SCAN is typically 0 to 15% below the measured edge of absorption, by our tests."], "caution": "The crystal's structure or ground state is in some doubt; see the notes after the results.", "structure": {"cell": {"a": 5.735, "c": 14.245}, "sites": [["Pb", "3a", 0, 0, 0], ["Pb", "3a", 0, 0, 0.4975], ["Zr", "3a", 0, 0, 0.7296], ["Ti", "3a", 0, 0, 0.2297], ["O", "9b", 0.1667, 0.8333, 0.2936], ["O", "9b", 0.1768, 0.8232, 0.7987]], "relaxed_in": "r²SCAN", "starting_structure": "a calculated one from the Materials Project"}, "values": {"host_band_gap_eV": 4.36, "stable_charges": [1, -1], "transition_levels": [{"charges": "+1/-1", "above_valence_band_eV": 2.74, "below_conduction_band_eV": 1.61}]}, "ground_state": {"method": "r²SCAN", "program": "our DFT code", "energy_above_hull_meV_per_atom": 31, "magnetic_order": "none"}, "notes_on_the_results": {"notes": ["VASP then relaxed the perfect cell and four of the defect's structures in DD-RSH-CAM, on the same lattice. The perfect cell's atoms moved by up to 0.05 Å, which gained 0.11 eV, and the defect's structures were given the same moves beforehand. The valence-band top is the perfect cell's highest level, moved by r²SCAN's step from its k-point to the true top. The gap of 4.36 eV is DD-RSH-CAM's by our DFT code on r²SCAN's structure, less the 0.01 eV by which relaxing narrowed it at the cell's k-point. These values leave out spin–orbit coupling, which narrows the ground state's gap by 0.04 eV. DD-RSH-CAM's share of exact exchange falls from 100% at short range to 16% at long range, which is the inverse of the crystal's electronic permittivity, and is half way between at 0.3 Å. Where a band edge is made of d levels whose shell isn't full, DD-RSH-CAM's gap can be far too wide: by 1 to 3 eV in the monoxides from MnO to NiO (Liu et al., 2020, J. Phys.: Condens. Matter 32, 015502). In our tests it is 0.7 eV too wide in TiO₂, whose shell is empty, and in LiCoO₂, whose cobalt has no moment, it is 6.5 eV where HSE06 gives 4.2.", "With r²SCAN, VASP also relaxed the states that are stable or nearly so in a larger supercell, of 130 atoms whose images lie 12.8 Å apart, and corrected them likewise. That changed their energies by +0.04 eV at +1, −0.03 eV at 0 and −0.08 eV at −1. DD-RSH-CAM wasn't run in that cell, and its energies at those charges are given the same changes.", "As the Fermi level rises through the gap, the defect's charge goes from +1 to −1. (+1/−1) lies 2.74 eV above the valence-band top and 1.61 eV below the conduction-band bottom. It takes more than one electron at once (negative U), and there the charge 0 lies 0.71 eV higher.", "Counting from the valence-band top, the study from r²SCAN's energies, in HSE06's gap of 3.9 eV, has (+1/−1) at 2.61 eV. That puts (+1/−1) 1.28 eV below HSE06's conduction-band bottom.", "At a charge of +1, it has 6 O at 1.80 to 1.91 Å, where Ti had 6 O at 1.87 to 2.11 Å. At a charge of −1, it has 3 O at 1.80 to 1.83 Å, where Ti had 6 O at 1.87 to 2.11 Å (of which 3 O are now 2.51 to 2.60 Å away), and lies 0.4 Å off the site.", "The defect's own relaxation in DD-RSH-CAM gained 0.04 eV at +1, 0.08 eV at 0 and 0.30 eV at −1.", "The functionals r²SCAN, HSE06 and DD-RSH-CAM agree that this defect can turn positive (a donor level) or negative (an acceptor level), and that it is stable at a charge of +1 and −1. A level counts here however deep it is, and needn't dope the crystal. The one level that can be compared is (+1/−1): r²SCAN, HSE06 and DD-RSH-CAM put it 67%, 65% and 63% of the way up their gaps, and differ by 4% of the gap. These results aren't independent: each hybrid starts from r²SCAN's structures and spins and tries no other charge, and r²SCAN takes HSE06's band edges.", "The remaining notes are on the crystal's structure and ground state.", "Another structure of this formula, one from the Materials Project in space group P4mm, lies 10 meV per atom below the crystal."]}, "run_times": {"this_property": ["Our DFT code, r²SCAN DFPT permittivity and Born charges with their ground state (10 atoms, 4×4×4 k-mesh, further k-points of its own for the field's response): 16 s on 4 vCPUs (AMD EPYC).", "Our DFT code, RPA@r²SCAN dielectric matrix at one q-point with its ground state (10 atoms, 4 k-points, 1,214 empty bands, 150 eV screening cutoff): 10 s on 16 vCPUs (AMD EPYC).", "Our DFT code, DD-RSH-CAM single point (10 atoms, 50 k-points): 21 s on 16 vCPUs (AMD EPYC).", "Our DFT code, DD-RSH-CAM's screened stand-in single point with band energies (10 atoms, 50 k-points, bands at 3 k-points): 44 s on 16 vCPUs (AMD EPYC).", "Our DFT code, r²SCAN single point (10 atoms, 4×4×4 k-mesh): 6 s on 4 vCPUs (AMD EPYC).", "Our DFT code, HSE06 single point with band energies (10 atoms, 50 k-points, bands at 3 k-points): 34 s on 16 vCPUs (AMD EPYC).", "Our DFT code, r²SCAN single point with band energies (10 atoms, 5×5×5 k-mesh, bands at 4 k-points): 7 s on 4 vCPUs (AMD EPYC).", "Our DFT code, r²SCAN DFPT Γ-point phonons, permittivity and Born charges with their ground state (10 atoms, 4×4×4 k-mesh, further k-points of its own for the field's response): 17 s on 16 vCPUs (AMD EPYC).", "Our DFT code, r²SCAN DFPT Γ-point phonons with their ground state (10 atoms, 320 k-points): 36 s on 16 vCPUs (AMD EPYC).", "pydefect, finite-size charge corrections, 20 runs: 2 to 4 s each on 4 vCPUs (AMD EPYC), summing to 56 s.", "Its runs, timed or not, include those on the perfect crystal, and the semilocal search for the defect's structures."]}}